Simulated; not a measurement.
{"formula": "BaTmFe4O7", "space_group": "P2_1", "property": "magnetic ordering temperature, exchange couplings and magnons", "method": {"name": "r²SCAN linear response, with a classical Monte Carlo", "program": "Our DFT code and UppASD 6.0.2"}, "notes": ["These values belong to the calculated collinear order, which may well not be the real one, and another order would have others.", "The spins are turned slightly, with all the electrons free to relax, and the energy is mapped on E = −Σ J e·e over pairs of unit vectors, so a positive J favours parallel spins.", "The response leaves out the U with which the crystal was relaxed.", "The model leaves out anisotropy, which can hold a collinear order against a small gain.", "The Curie–Weiss temperature is much rougher than an ordering temperature, and can have the wrong sign where couplings compete.", "A coupling's neighbours are the number of such pairs that an atom of its first site has, on average.", "An element's sites are numbered as they come in the structure.", "The remaining notes are on the crystal's structure and ground state.", "Tm is calculated as trivalent, with its 4f electrons held in the core, so their moment and levels are left out. Its PAW file is pslibrary's, regenerated with an added f projector that was set by agreement with VASP.", "Tm's empty 4f level may really lie below the conduction band, and narrow the gap.", "In our tests on oxides, the gap in r²SCAN with a U missed measured ones by 0.5 eV on average, and was about as often too wide as too narrow.", "r²SCAN+U can choose the wrong magnetic order, or give one to a crystal that really has none.", "With a U, an order of the d orbitals can distort a crystal far more than it really does."], "caution": "The crystal's structure or ground state is in some doubt; see the notes after the results.", "structure": {"cell": {"a": 6.247, "b": 9.094, "c": 6.261, "beta": 90.95}, "sites": [["Ba", "2a", 0.2317, 0, 0.2645], ["Tm", "2a", 0.2453, 0.2525, 0.7506], ["Fe", "2a", 0.0084, 0.8734, 0.7674], ["Fe", "2a", 0.2473, 0.6267, 0.4969], ["Fe", "2a", 0.2834, 0.6305, 0.9736], ["Fe", "2a", 0.496, 0.8714, 0.7343], ["O", "2a", 0.0294, 0.2425, 0.4625], ["O", "2a", 0.0424, 0.7763, 0.0354], ["O", "2a", 0.2204, 0.494, 0.7417], ["O", "2a", 0.2376, 0.4955, 0.2337], ["O", "2a", 0.2434, 0.0024, 0.7219], ["O", "2a", 0.438, 0.2216, 0.0487], ["O", "2a", 0.4637, 0.7757, 0.4384]], "relaxed_in": "r²SCAN+U (U = 2.5 eV on Fe)", "starting_structure": "a calculated one from the Materials Project"}, "values": {"curie_temperature_without_4f_moments_K": null, "mean_field_temperature_without_4f_moments_K": 366, "curie_weiss_temperature_without_4f_moments_K": -345, "model_keeps_the_order": false, "magnon_bandwidth_meV": null, "mean_spins_with_what_they_induce_μB": {"Fe2": 3.82, "Fe3": 4.0, "Fe1": 4.64, "Fe4": 3.82}, "chief_couplings": [{"pair": "Fe3–Fe4", "distance_Å": 2.98, "neighbours": 1, "spins": "opposed", "J_meV": -39.6}, {"pair": "Fe2–Fe3", "distance_Å": 2.99, "neighbours": 1, "spins": "opposed", "J_meV": -22.8}, {"pair": "Fe1–Fe4", "distance_Å": 3.06, "neighbours": 1, "spins": "opposed", "J_meV": -36.7}, {"pair": "Fe1–Fe4", "distance_Å": 3.2, "neighbours": 1, "spins": "opposed", "J_meV": -13.6}, {"pair": "Fe3–Fe1", "distance_Å": 3.07, "neighbours": 1, "spins": "parallel", "J_meV": 34.1}, {"pair": "Fe3–Fe1", "distance_Å": 3.39, "neighbours": 1, "spins": "parallel", "J_meV": -11.6}, {"pair": "Fe2–Fe4", "distance_Å": 3.08, "neighbours": 1, "spins": "parallel", "J_meV": -17.8}, {"pair": "Fe2–Fe4", "distance_Å": 3.18, "neighbours": 1, "spins": "parallel", "J_meV": -9.9}, {"pair": "Fe2–Fe1", "distance_Å": 3.24, "neighbours": 1, "spins": "opposed", "J_meV": -27.1}]}, "ground_state": {"method": "r²SCAN+U", "program": "our DFT code", "energy_above_hull_meV_per_atom": 36, "magnetic_order_without_4f_moments": "ferrimagnetic", "kind_of_order_is_decided_in_this_method": false}, "notes_on_the_results": {"notes": ["In this calculation it is an insulator, with a gap of 0.33 eV. That is judged on a k-mesh, between whose points so narrow a gap may close. The moments on O1 (0.11 μB), O2 (0.26 μB) and O7 (0.18 μB) count as induced, and not as spins. Induced moments are by Hirshfeld's partitioning. The 4f spins of Tm are left out, since those electrons are held in the core. So these results are for the other spins alone. In the real crystal the 4f spins couple to those, which can change the order, its temperature and its magnons, most where the other spins' own couplings are weak.", "All of one atom's couplings add up to: Fe2 +45.1, Fe3 +109, Fe1 +113, Fe4 +74.9 meV. In such a sum each counts as positive where it favours this order. The model fades them out between 7 and 14 Å, and each sum is of the faded ones, though the chief couplings are given whole. In the model, parallel spins lie 89 meV per spin above this order, with the structure held.", "Cooling periodic samples in UppASD finds nothing that counts as another order, but minimising the model's energy in our own scripts finds a coplanar state, such as a spiral, 0.06 meV per spin below this order. That gain is 0.2% of that state's energy. In that state the Fe2–Fe3 pairs at 3.29 Å that are opposed in this order have a mean cosine of −0.65, and the Fe3–Fe1 pairs at 3.39 Å that are parallel in this order have a mean cosine of +0.56.", "In a classical Monte Carlo (UppASD) a sample that wasn't shaped for the lower state orders at 81 K, against 366 K in mean field. Since that state isn't the collinear order that was calculated, only the mean-field figure, which is nearly the same for both, is given as a value. In one direction the order has next to no stiffness, so the Monte Carlo's figure depends much on the shape of the sample that was simulated, and isn't given as a value. In a ferrimagnet the Curie–Weiss temperature describes only the susceptibility far above the transition, and says little about the transition itself.", "The response is on a k-mesh of 90 points, with a smearing of 0.05 eV.", "With the same couplings, quantum spins that all had one S would have mean-field and Curie–Weiss temperatures (S + 1)/S times as large as these classical ones. But the model's moments differ in size, and if the real spins do too, no such factor holds.", "For Cr, Mn, Fe and Ni, r²SCAN's couplings are usually too strong (judging by Alaei et al., arXiv:2504.15764). Classical spins order too low, which partly hides that in the temperature.", "The remaining notes are on the crystal's structure and ground state.", "The crystal's relaxation began in space group I-4 with 13 atoms in the primitive cell, and didn't keep that symmetry.", "The lowest calculated mixture of competing phases rests on the fitted energy of Fe, with which that metal's compounds are usually off by 0.1 eV for each of its atoms, and seldom by over 0.3. Alloys and other metal-rich compounds of Fe are left out in r²SCAN+U, and one of them might lower the mixture.", "The magnetic order is undecided, since the runs disagree on how the lowest states rank.", "Against the structure on which the magnetic orders were first compared, the lowest one's relaxation strains the crystal by up to 2.7% and shifts atoms by up to 0.19 Å."]}, "run_times": {"this_property": ["Our DFT code, r²SCAN single point (26 atoms, 36 k-points, spin-polarised, light settings): 41 s on 16 vCPUs (AMD EPYC).", "Our DFT code, r²SCAN single point with exchange couplings (26 atoms, 90 k-points, spin-polarised): 13 min on 16 vCPUs (Intel Xeon).", "UppASD, classical Heisenberg Monte Carlo temperature scan with the model's ground state (8 spins and 1,046 couplings per cell, supercells of some thousands of spins): 7.1 min on 2 vCPUs (AMD EPYC).", "Together these used 3.8 vCPU-hours."]}}